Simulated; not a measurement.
{"title": "Ordered monolayers of R–SH (R = undecyl) on bare monoclinic WO₃(001)", "method": "Plane-wave PAW DFT in VASP 6.6.1, at 0 K with no vibrations. rev-vdW-DF2 relaxed the structures, and r²SCAN+rVV10, optB88-vdW and BEEF-vdW are single points on those. The three vdW-DFs use VASP's recommended PAW datasets at 500 eV, and r²SCAN+rVV10 harder ones at 600 eV. The single points have real-space projectors, a dipole correction and on a metal a finer mesh of k-points than the relaxations. Smearing is Gaussian, of 0.15 eV on a metal and otherwise 0.03, and energies are extrapolated to none. At each density, rigid molecules with extended chains were packed from random starts, the learned potential PET-MAD-S with D3 relaxed and varied the best of those, and DFT relaxed the lowest few. The free molecule is the lowest of up to four conformers, with its chain extended. A second search on the potential began from the lowest arrangements of the heads and their protons that it had found with ethyl tails.", "known_errors": "This kind of calculation missed our marks against measured monolayers, each of which was compared at its measured density, or else at the one with the lowest energy per molecule. For 33 layers the change of work function was off by 0.5 to 0.6 eV (69 to 87%, by the functional), mostly too negative, which is about as poor as guessing one value. Only 8 of those were measured from a clean face, and there rev-vdW-DF2 was off by 0.4 eV (56%). The tilts of 22 were off by 23° (109%), mostly too large. The thicknesses of 13 were off by 18%, and the densities of 18 by 19%, both mostly too small. The energies are unchecked. A second, harder search of 55 random layers found a packing over 0.1 eV lower for 3 of them, by up to 0.3 eV (16%). It moved their changes of work function, which depend strongly on the packing, by about 0.14 eV (12%) on average, and by up to 1.6 eV. Finer k-points moved 16 layers' energies by at most 0.02 eV (0.3% on average). The layer is a perfect crystal with at most three molecules in its cell, on a flat face. So small a cell can space the heads unevenly, which overstates a layer's crowding. A real layer has disordered chains, domains and pinholes, and may rebuild the face, as thiolates do on Cu, Ag and Au by binding adatoms. The search started from the stated form of the head, with acidic protons free to move, so another form may be lower. No barrier to forming the layer, or to its falling apart, was calculated. The energies leave out the entropy that a gas loses on binding, and any solvent, so they don't by themselves say which density forms. ", "face": {"name": "bare monoclinic WO₃(001)", "made": "The slab was cut from the bulk crystal, with 4 layers of octahedra, of which the lowest 2 are held. Half of the outer W keep their upright O. Its back is bare and relaxed. It keeps the lattice constants of r²SCAN+rVV10, and was relaxed again in each layer's own cell.", "caveat": "The crystal's relaxed lattice is up to 2.5% from the measured one (Acta Cryst. B 25, 1420), and the slab's W planes lie 3 to 4% further apart than in that relaxed crystal."}, "molecule": {"formula": "C₁₁H₂₄S", "smiles": "SCCCCCCCCCCC", "R": "undecyl"}, "equation": "R–SH → RS* + H*", "notation": "* marks what is on the face, and a negative energy is downhill from the clean face and the gas. The H* is on one of the face's anions. A tilt is from the face's normal, and the thickness runs from the clean face's highest atom to each molecule's highest, both other than H, and is averaged over the cell's molecules. The change of work function is that of the vacuum level over the face, against that under the slab. It leaves out band bending.", "layers": [{"molecules_per_nm²": 3.69, "area_per_molecule_Å²": 27.1, "molecules_in_the_cell": 2, "k_points": "2×2", "energy_of_the_equation_per_molecule_eV": {"rev-vdW-DF2": -1.77, "r²SCAN+rVV10": -1.84, "optB88-vdW": -2.24, "BEEF-vdW": -1.26}, "energy_per_area_in_rev-vdW-DF2_eV_per_nm²": -6.5, "change_of_work_function_eV": {"rev-vdW-DF2": -1.91, "r²SCAN+rVV10": -1.92, "optB88-vdW": -1.91, "BEEF-vdW": -1.9}, "tilt_of_each_tail_degrees": [49, 49], "thickness_Å": 9.5, "gauche_bonds_within_the_cell's_tails": 0, "each_molecule's_bonds_to_the_face_Å": ["S–W 2.85", "S–W 2.87"], "packings_relaxed_with_the_potential": 434, "DFT's_other_packings_above_it_eV_per_molecule": [0.01, 0.15], "doubts": ["Some of these results are doubtful; see the notes after them."], "notes_on_the_results": {"doubts": ["Protons moved as it relaxed. In each cell the molecules have given none to the face, where by the equation they give 2. The values are of the relaxed structure."]}}, {"molecules_per_nm²": 1.84, "area_per_molecule_Å²": 54.2, "molecules_in_the_cell": 1, "k_points": "2×2", "energy_of_the_equation_per_molecule_eV": {"rev-vdW-DF2": -1.67, "r²SCAN+rVV10": -1.75, "optB88-vdW": -2.09, "BEEF-vdW": -1.21}, "energy_per_area_in_rev-vdW-DF2_eV_per_nm²": -3.1, "change_of_work_function_eV": {"rev-vdW-DF2": -1.16, "r²SCAN+rVV10": -1.17, "optB88-vdW": -1.16, "BEEF-vdW": -1.15}, "tilt_of_each_tail_degrees": [70], "thickness_Å": 5.6, "gauche_bonds_within_the_cell's_tails": 0, "each_molecule's_bonds_to_the_face_Å": ["S–W 2.83"], "packings_relaxed_with_the_potential": 235, "DFT's_other_packings_above_it_eV_per_molecule": [0.0, 0.33], "doubts": ["Some of these results are doubtful; see the notes after them."], "notes_on_the_results": {"doubts": ["Protons moved as it relaxed. In each cell the molecules have given none to the face, where by the equation they give 1. The values are of the relaxed structure."]}}], "between_the_densities": {"molecules_per_nm²_with_the_lowest_energy_per_molecule": {"rev-vdW-DF2": 3.69, "r²SCAN+rVV10": 3.69, "optB88-vdW": 3.69, "BEEF-vdW": 3.69}, "one_density_is_within_0.05_eV_of_the_lowest_in_every_method": true, "energy_of_each_added_molecule_eV": {"from 1.84 to 3.69 per nm²": {"rev-vdW-DF2": -1.9, "r²SCAN+rVV10": -1.9, "optB88-vdW": -2.4, "BEEF-vdW": -1.3}}, "note": "An added molecule's energy is a small difference between two layers, which magnifies their errors several times."}, "structure_of_one_layer": {"molecules_per_nm²": 3.69, "cell_Å": [[5.187, 5.208, 0.0], [-5.229, 5.208, 0.0], [0.0, 0.0, 48.0]], "atoms_Å": ["O -0.80 6.32 1.00 held", "O -1.10 1.44 1.01 held", "O 2.88 4.85 2.70 held", "O -2.56 7.49 2.78 held", "O -4.86 5.13 2.78 held", "W 4.05 6.33 2.66 held", "W -1.08 6.26 2.66 held", "O -2.29 4.81 2.75 held", "O 0.05 7.77 3.19 held", "W -3.74 3.76 3.41 held", "W 1.56 3.66 3.41 held", "O 0.37 5.11 3.17 held", "O 2.63 7.51 3.17 held", "O 0.11 2.53 3.24 held", "O 4.07 5.95 4.96 held", "O -1.42 6.23 4.98 held", "O 1.92 3.69 5.10 held", "O -3.69 4.07 5.10 held", "O 0.40 7.39 6.67 held", "O -2.21 2.54 6.73 held", "O 0.05 4.71 6.72 held", "W -1.01 6.20 6.66 held", "W -1.07 1.10 6.66 held", "O 0.46 2.13 6.73 held", "O 2.63 5.15 7.22 held", "W 1.60 3.62 7.29 held", "W -3.71 3.69 7.29 held", "O -0.02 9.96 7.22 held", "O -2.19 7.70 7.23 held", "O -2.53 5.11 7.28 held", "O -0.68 6.24 8.86 held", "O -0.98 1.37 8.87 held", "O 1.50 8.46 9.00", "O 1.20 3.57 9.01", "O 3.13 4.64 10.55", "O -2.56 7.25 10.66", "O -4.63 5.13 10.67", "W 4.21 6.16 10.59", "W -1.02 6.18 10.59", "O -2.04 4.60 10.63", "O 0.02 7.74 11.14", "W 1.59 8.76 11.17", "W 1.59 3.59 11.17", "O 0.55 5.15 11.10", "O 2.67 7.22 11.10", "O 0.08 2.49 11.21", "O 4.19 5.79 12.77", "O -1.31 6.07 12.78", "O 1.99 3.61 12.89", "O -3.49 3.87 12.90", "O 0.61 7.17 14.52", "O -1.94 2.45 14.68", "O 0.12 4.55 14.67", "W -0.93 6.12 14.51", "W 4.31 6.09 14.51", "O 0.67 1.93 14.59", "O 2.74 5.11 15.10", "W 1.70 3.53 15.11", "W 1.70 8.71 15.11", "O 0.10 9.75 14.98", "O -1.95 7.66 14.99", "O -2.43 5.06 15.17", "O 1.61 8.35 16.81", "O 1.43 3.40 16.82", "S 4.55 6.39 17.33", "C 4.20 4.75 18.09", "C 3.20 4.92 19.22", "C 2.75 3.59 19.82", "C 1.74 3.77 20.95", "C 1.14 2.46 21.45", "C 0.16 2.65 22.61", "C -0.47 1.34 23.10", "C -1.43 1.54 24.27", "C -2.05 0.24 24.78", "C -3.03 0.45 25.94", "C -3.63 -0.86 26.45", "H 3.83 4.09 17.30", "H 5.16 4.34 18.44", "H 3.63 5.57 20.00", "H 2.31 5.46 18.84", "H 3.63 3.03 20.19", "H 2.31 2.97 19.02", "H 0.92 4.44 20.61", "H 2.22 4.30 21.80", "H 0.62 1.95 20.60", "H 1.95 1.77 21.76", "H -0.64 3.35 22.31", "H 0.69 3.14 23.45", "H -1.00 0.85 22.26", "H 0.33 0.64 23.40", "H -0.91 2.05 25.10", "H -2.24 2.24 23.96", "H -1.25 -0.45 25.10", "H -2.58 -0.27 23.95", "H -2.51 0.97 26.76", "H -3.84 1.13 25.61", "H -4.34 -0.68 27.27", "H -4.17 -1.39 25.65", "H -2.85 -1.54 26.82", "S -0.48 6.27 17.34", "C -1.00 4.70 18.13", "C -2.06 4.94 19.19", "C -2.50 3.62 19.84", "C -3.53 3.81 20.95", "C -4.10 2.48 21.47", "C -5.08 2.66 22.63", "C -5.68 1.34 23.12", "C -6.66 1.54 24.28", "C -7.28 0.24 24.80", "C -8.27 0.45 25.94", "C -8.87 -0.86 26.46", "H -1.35 4.02 17.35", "H -0.09 4.25 18.57", "H -1.68 5.64 19.95", "H -2.94 5.43 18.73", "H -1.61 3.10 20.24", "H -2.92 2.96 19.06", "H -4.36 4.44 20.59", "H -3.07 4.37 21.79", "H -4.60 1.96 20.63", "H -3.27 1.82 21.78", "H -5.89 3.35 22.33", "H -4.56 3.15 23.47", "H -6.21 0.84 22.28", "H -4.88 0.65 23.43", "H -6.14 2.04 25.12", "H -7.47 2.23 23.97", "H -6.47 -0.45 25.13", "H -7.79 -0.28 23.96", "H -7.76 0.97 26.77", "H -9.07 1.12 25.60", "H -9.60 -0.68 27.27", "H -9.40 -1.40 25.65", "H -8.09 -1.53 26.84", "H 0.72 1.12 17.32", "H 0.85 6.02 17.27"]}, "run_times": ["rev-vdW-DF2 relaxation of a molecule in VASP, with the learned potential PET-MAD-S choosing the steps, 2 runs (36 atoms): 299 to 651 s each on 32 vCPUs (AMD EPYC).", "single points of a molecule in VASP, in rev-vdW-DF2, optB88-vdW, BEEF-vdW (36 atoms): 422 s on 32 vCPUs (AMD EPYC).", "single points of a molecule in VASP, in r²SCAN+rVV10 (36 atoms): 440 s on 32 vCPUs (AMD EPYC).", "search over packings with the learned potential PET-MAD-S and D3, 6 runs (82 to 136 atoms): 599 to 1,405 s each on 32 vCPUs (AMD EPYC, Intel Xeon).", "rev-vdW-DF2 relaxation in VASP, with the learned potential PET-MAD-S choosing the steps, 10 runs (64 to 136 atoms): 914 to 10,798 s each on 32 vCPUs (AMD EPYC, Intel Xeon).", "single points in VASP, in rev-vdW-DF2, optB88-vdW, BEEF-vdW, 3 runs (64 to 136 atoms): 596 to 939 s each on 32 vCPUs (AMD EPYC).", "single points in VASP, in r²SCAN+rVV10, 3 runs (64 to 136 atoms): 817 to 1,496 s each on 32 vCPUs (AMD EPYC, Intel Xeon).", "single points in VASP, in rev-vdW-DF2, with spin, 2 runs (100 to 136 atoms): 653 to 913 s each on 32 vCPUs (AMD EPYC).", "search over packings with the learned potential PET-MAD-S and D3, 6 runs (73 to 100 atoms): 320 to 867 s each on 16 vCPUs (AMD EPYC, Intel Xeon)."]}